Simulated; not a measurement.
{"formula": "Ti5TaFe6", "space_group": "Cmmm", "property": "magnetic ground state among collinear orders", "method": {"name": "r²SCAN", "program": "dft", "known_error": "On metals of V to Ni other than oxides and halides in our tests, it told rightly whether a magnet has a net moment or is an antiferromagnet in 82 of 96, made strong magnets' net moments 14% too large on average, and gave moments to 13 of 22 that have no magnetic order. Its competing phases and elements may have used any of our builds. Put on one zero, their energies agreed within 0.13 meV per atom in nine of ten, but about one magnetic run in fifty ended in another state."}, "notes": ["The moments are spins alone, and a site's is that within a sphere whose radius is about 0.4 of its atom's shortest bond.", "A label such as Ti1 counts that element's sites, in the structure's order.", "The values with spin–orbit coupling rest on a further run, with no atom moved and the spins started along c. All the others leave it out.", "The polarisation is averaged over about 0.1 eV.", "Moments that are too large can reverse the polarisation's sign, as they do in iron.", "r²SCAN puts the magnetic metals Cr, Fe and Co too low in energy beside many of their compounds, so one that has been made can seem unstable, most of all where that element is among its competing phases.", "In our tests r²SCAN made most magnetic metals' net moments too large, a few by over half. A weak moment can be several times too large, and even a large one may not be real."], "caution": "Some of these results are doubtful; see the notes after them.", "values": {"magnetic_order": "ferrimagnetic", "kind_of_order_is_decided_in_this_method": false, "net_moment_μB_per_formula_unit": 1.16, "magnetisation_T": 0.085, "site_moments_μB": {"Ti1": -0.53, "Ti2": -0.54, "Ti3": -0.53, "Ta": -0.31, "Fe1": 1.0, "Fe2": 1.01}, "spin_polarisation_at_fermi_level_percent": 67, "with_spin_orbit": {"sizes_of_spin_moments_μB": {"Ti": 0.57, "Ta": 0.33, "Fe": 1.08}, "net_spin_moment_μB_per_formula_unit": 1.33}, "without_it_on_the_same_k_points": {"sizes_of_spin_moments_μB": {"Ti": 0.57, "Ta": 0.34, "Fe": 1.08}, "net_spin_moment_μB_per_formula_unit": 1.33}, "list_of_orders": [{"order": "the ground state's order (spins opposed in all of the Fe2–Ti3 pairs at 2.56 Å, all of the Fe1–Ti1 pairs at 2.57 Å and none of the Fe2–Fe2 pairs at 2.97 Å)", "energy_meV_per_magnetic_atom": 0}, {"order": "spins opposed in half of the Fe2–Fe2 pairs at 2.97 Å (no moment on Ti)", "energy_meV_per_magnetic_atom": 4.2}, {"order": "spins opposed in all of the Fe1–Ti1 pairs at 2.57 Å and half of the Fe2–Fe2 pairs at 2.97 Å (0.3 μB on only 1/5 of the Ti and 0.3 to 0.9 μB on Fe)", "energy_meV_per_magnetic_atom": 11.5}]}, "structure": {"cell": {"a": 4.207, "b": 12.616, "c": 5.948}, "sites": [["Ti", "2a", 0, 0, 0], ["Ti", "4i", 0, 0.3331, 0], ["Ti", "4j", 0, 0.3316, 0.5], ["Ta", "2d", 0, 0, 0.5], ["Fe", "4l", 0, 0.5, 0.2494], ["Fe", "8n", 0, 0.1667, 0.2493]], "relaxed_in": "r²SCAN", "starting_structure": "a calculated one from the Alexandria database"}, "ground_state": {"method": "r²SCAN", "program": "dft", "energy_above_hull_meV_per_atom": 20}, "notes_on_the_results": {"notes": ["By their coarse meshes of k-points, the list's energies can be several meV off.", "The magnetic order is undecided, since the lowest states are too close to rank with confidence. One of them has opposed spins and no net moment, and the values are for another. Spins are opposed in all of the Fe2–Ti3 pairs at 2.56 Å and in all of the Fe2–Ti2 pairs at 2.57 Å.", "This is the lowest state found from 95 collinear starts. The list's distances and energies, per Ti or Fe atom, are from rougher runs with fewer k-points, on the structure relaxed from parallel spins. Some spins of a parallel start turned over by themselves, so there is no relaxed parallel state to compare with. The list leaves out the state without moments, which lies at +15.9."]}}